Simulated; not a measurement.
{"formula": "Hf6AuSb2", "space_group": "P-62m", "property": "Mössbauer parameters", "of": {"nucleus": "197Au"}, "method": {"name": "r²SCAN", "program": "dft", "known_error": "Those of linear gold(I) were 11 to 38% too small, and those of square-planar gold(III) up to 1.9 mm/s off, most of all where the measured one is near zero."}, "notes": ["Spin–orbit coupling is left out, which can move the gradients at and beside Hf, Au and Sb. In our tests it moved some heavy elements' by next to nothing, and Bi's in Bi₂Se₃ by over half.", "The line was fitted to shifts from −1.47 to +2.45 mm/s, so one outside that range may be further off."], "structure": {"cell": {"a": 7.72, "c": 3.736}, "sites": [["Hf", "3f", 0.4042, 0, 0], ["Hf", "3g", 0.7459, 0, 0.5], ["Au", "1a", 0, 0, 0], ["Sb", "2d", "1/3", "2/3", 0.5]], "relaxed_in": "r²SCAN", "starting_structure": "a calculated one from the Alexandria database"}, "values": {"sites": {"Au": {"isomer_shift_mm_per_s": null, "quadrupole_splitting_mm_per_s": 0.6, "Vzz_1e21_V_per_m2": 5.67, "asymmetry": 0, "Vzz_axis": "along c"}}}, "ground_state": {"method": "r²SCAN", "program": "dft", "energy_above_hull_meV_per_atom": 0, "magnetic_order": "none"}, "notes_on_the_results": {"notes": ["The parameters are for atoms at rest. Velocities are for the γ ray of 77.3 keV. The splitting has the sign of eQVzz, for the ground level's tabulated quadrupole moment Q of +547 mb (Stone, IAEA, INDC(NDS)-0833, 2021).", "At Au the isomer shift comes out as +7.25 mm/s.", "At Au, a coarser mesh of k-points changes the quadrupole splitting by 0.04 mm/s.", "By Löwdin's projections in the DFT code, Au's d orbitals hold 9.32 electrons, and dxy + dx²−y² − (dxz + dyz)/2 − dz² is +0.03, with z along the axis of Vzz. These counts move charge from anions to cations, so they compare only between sites with like neighbours, and to about 0.03 electron. A positive imbalance makes Vzz more positive, but uneven p orbitals, which aren't counted, often outweigh it.", "The isomer shift is against a source in Pt, from the density at the nucleus by a straight line that is fitted to the measured shifts of 12 sites. It misses those by nearly a fifth of their range, so the shift isn't given as a value."]}, "run_times": {"this_property": ["r²SCAN single point with electric field gradients (9 atoms, 2,662 k-points): 6.1 min on 4 vCPUs (Intel Xeon).", "r²SCAN single point with electric field gradients on a coarser k-mesh as a check (9 atoms, 1,377 k-points): 2.0 min on 4 vCPUs (Intel Xeon).", "r²SCAN single point (9 atoms, 637 k-points): 58 s on 4 vCPUs (AMD EPYC).", "Together these used 36 vCPU-minutes."]}}